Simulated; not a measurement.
{"step": "AlH3(N(CH3)3)* → AlH3* + N(CH3)3*", "face": "Pt(111)", "about": "Part of a network of reactions for the thermal atomic layer deposition of Pt on itself. The slab was cut from the crystal at rev-vdW-DF2's lattice (a = 3.954 Å), and is 6.8 Å thick, with its lowest 50% of atoms held. In rev-vdW-DF2's tests of this slab with Cl, CO and an adatom, a finer k-mesh than the energies' moved an energy of adsorption by up to 0.02 eV (1.5%), a wider cell (where the site was the same) by 0.03 eV (1.7%), and more held layers by 0.04 eV (2.7%), where the percentages are of those energies' mean size.", "method": "Plane-wave PAW DFT in our DFT code. rev-vdW-DF2 made the structures and vibrations, from starts that learned potentials proposed, and r²SCAN+rVV10, optB88-vdW and RPBE are single points on those structures. optB88-vdW is close kin to rev-vdW-DF2, so their agreement shows little, and RPBE has no dispersion, so it binds large fragments too weakly. A star marks what is adsorbed. Each fragment is alone in its cell on a clean face, where a film that grows is crowded and rough. Energies are electronic, with no zero-point energy unless they say so. The slab is Pt76, with its lowest 38 atoms held, in a cell of 1.29 nm² by 27.5 Å, with a dipole correction. Its k-mesh is 2×2 shifted for structures and 3×3 shifted for energies, which are extrapolated from a Gaussian smearing of 0.2 eV. Each energy had a search for lower electronic states. rev-vdW-DF2's also tested for a magnet, and the other methods have spin only where it found one. Wavenumbers are with the slab held still, so by the reduced mass the stretch of a bond to one of its atoms is too low, by up to about half where that atom is much the lighter. Reactants and products are each at their lowest found, and apart, from runs that aren't among those timed here. For a metal complex that any cycle doses, a whole silane, H2, O2, O3 and N2O, that is only among the forms in which it lands from the gas. Free molecules and solids were relaxed in rev-vdW-DF2 too, in cells and meshes of their own, and each method has one cutoff for them and the slab. Atoms count as bonded within 1.22 times the sum of their covalent radii plus 0.1 Å, and hollows of different stacking aren't told apart.", "search": "The learned potential PET-MAD began 36 scans and 80 guesses with the bonds half made, and refined the lowest. Another learned potential climbed from 32 copies of the lowest tops. DFT tried 6 of the lowest paths, and a lower one may exist. Moves between sites and conformers are taken to be faster than the step. One calculator jumped between all these structures, which is the likely cause of any warning on its trajectory's energy.", "known_errors": ["Against 15 barriers of small molecules on Ru, Rh, Ir and NiAl, derived from measurements (three are those of functionals that match molecular beams, one of them RPBE), the mean absolute error was 0.41 eV (46% of the mean size) in rev-vdW-DF2, 0.50 (55%) in r²SCAN+rVV10, 0.35 (39%) in optB88-vdW and 0.16 (18%) in RPBE. On average rev-vdW-DF2 put the 7 from the gas 0.56 eV (77%) too low, the 5 splittings on the surface 0.29 eV (31%) too low and the 3 recombinations 0.28 eV (22%) too high. In rev-vdW-DF2, 29 differences between them of over 0.2 eV (0.87 on average) were 58% off, and 86% had the right sign. So rev-vdW-DF2 missed our pass mark (0.2 eV and 25%, with differences under 50% off and 85% right in sign). RPBE met it. Trends between faces are barely tested. No measured case had a halogen, a precursor or a large ligand, or was on Mo or a silicide.", "In all 26 whole reactions that were checked against tabulated enthalpies (of metal halides, carbonyls and RuO₄), all four methods put the way from the gaseous precursor to the film too far uphill, by a mean 1.6 to 1.9 eV a molecule (47% to 57% of the mean size). Their spread doesn't show this error, and how it's shared among the steps is unknown.", "A random 162 steps were searched again on PET-MAD alone, about three times as hard and from another seed. In rev-vdW-DF2 its top was over 0.1 eV lower (about 14% of a typical barrier) in 24, and that much higher in 11. Only 10 of the lower ones were converged saddles that lead to the products, and those were at most 0.5 eV lower.", "As a test of the program alone, VASP made r²SCAN+rVV10 single points on the same structures for 1099 steps of smaller fragments without spin. Its barriers differed from our DFT code's by a mean 0.004 eV (0.6% of their mean size), and by at most 0.03."], "outcome": "On the lowest proposed path DFT couldn't converge this step's saddle, so the barrier is only an estimate, which may be too high or too low. The top is no stationary point: DFT relaxed it with its reacting coordinates held where PET-MAD's path was highest, and with springs on any other bond within the adsorbate that was about to part. Its distances from the slab were held too, as a first relaxation slid away from that point or was otherwise unsound. ", "reaction_energy_eV": {"rev-vdW-DF2": -3.07, "r²SCAN+rVV10": -3.71, "optB88-vdW": -2.75, "RPBE": -2.09, "range": "1.62 eV, 56% of their mean size (0.96 eV without RPBE)", "signs": "agree"}, "in_rev-vdW-DF2": {"apart": {"AlH3(N(CH3)3)*": "no bond to the slab", "AlH3*": "Al to 3 Pt; H to 1 Pt (×3)", "N(CH3)3*": "N to 1 Pt"}, "at_the_top": {"bonds_to_the_slab_Å": "none, and the nearest contact is 2.31 Å", "own_bonds_Å": {"Al1–N6": 2.1, "C2–N6": 1.48, "N6–C7": 1.48, "N6–C11": 1.47, "Al1–H15": 1.61, "Al1–H16": 1.61, "Al1–H17": 1.61}, "bader_charge_e": 0.06, "bader_charges_e": {"Al1": 2.23, "C2": 0.3, "N6": -1.11, "C7": 0.28, "C11": 0.25}, "work_function_eV": {"clean": 5.95, "with_it": 6.36}, "largest_move_of_a_slab_atom_Å": 0.03, "wavenumbers_cm-1": "78i 11i 15 33 77 78 154 188 219 229 264 278 293 402 407 461 498 520 727 738 738 816 988 999 1028 1066 1078 1182 1227 1237 1336 1379 1393 1410 1415 1419 1431 1444 1455 1774 1797 1812 2678 2815 2900 2956 2985 3012 3014 3036 3052", "structure_Å": "Al1 0.00 0.00 5.33; C2 1.71 -2.24 4.21; H3 0.98 -2.92 4.66; H4 2.18 -2.73 3.33; H5 2.48 -2.00 4.95; N6 1.02 -1.00 3.79; C7 2.00 -0.05 3.23; H8 2.73 0.22 4.00; H9 1.48 0.86 2.90; H10 2.54 -0.51 2.37; C11 -0.05 -1.32 2.84; H12 -0.80 -1.97 3.31; H13 0.37 -1.88 1.97; H14 -0.56 -0.39 2.53; H15 -1.03 -1.15 5.75; H16 -0.58 1.21 4.43; H17 1.23 0.33 6.31"}}, "notes": ["AlH3(N(CH3)3)* is taken as it lands from the gas, with no full bond from its Al to the slab. A form with one may be much lower, and may be the one in which it lands on another face.", "Past the top further bonds part, to give AlH* + N(CH3)3* + 2 H*, so the path doesn't end at the equation's products, and any backward rate follows only from detailed balance.", "In RPBE the reactant lies above the free molecule at this structure, so that method's rates here mean little."], "doubts": ["Some of these results are doubtful; see the notes after them."], "notes_on_the_results": {"doubts": ["On PET-MAD the molecule broke as it landed in 68 of 112 tries, so it probably also has a faster way to split than this one."]}, "run_times": ["a search for a fragment's poses with the learned potential PET-MAD (93 atoms): 902 s on 16 vCPUs (AMD EPYC).", "a search for a step's saddles with the learned potential PET-MAD (93 atoms): 4,520 s on 16 vCPUs (Intel Xeon).", "rev-vdW-DF2 search for a saddle and its ends in our DFT code, with the learned potential PET-MAD choosing the steps, 3 runs (93 atoms): 1,870 to 15,785 s each on 16 vCPUs (AMD EPYC).", "rev-vdW-DF2 relaxation of a slab in our DFT code (76 atoms): 85 s on 16 vCPUs (Intel Xeon).", "rev-vdW-DF2 single point on a slab in our DFT code, with a search for lower electronic states, 3 runs (76 to 93 atoms): 122 to 1,345 s each on 16 vCPUs (AMD EPYC, Intel Xeon).", "r²SCAN+rVV10 single point on a slab in our DFT code, with a search for lower electronic states, 2 runs (76 to 93 atoms): 313 to 477 s each on 16 vCPUs (AMD EPYC).", "optB88-vdW single point on a slab in our DFT code, with a search for lower electronic states, 2 runs (76 to 93 atoms): 115 to 224 s each on 16 vCPUs (Intel Xeon).", "RPBE single point on a slab in our DFT code, with a search for lower electronic states, 2 runs (76 to 93 atoms): 178 to 334 s each on 16 vCPUs (Intel Xeon).", "searches for saddles and their ends with a learned potential, and not DFT (93 atoms): 23 s on one shared H100.", "rev-vdW-DF2 relaxation of a held top in our DFT code, with the learned potential PET-MAD choosing the steps (93 atoms): 159 s on 16 vCPUs (AMD EPYC).", "rev-vdW-DF2 force constants of an adsorbate by finite differences in our DFT code, 3 runs (93 atoms): 860 to 1,426 s each on 16 vCPUs (AMD EPYC, Intel Xeon)."]}